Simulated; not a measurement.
{"step": "Ru(PhEt)(chd)* → Ru(cyclo[CH2CHCHCHCHCH])(PhEt)* + H*", "covered_by": "NH*, 10 in the cell, or 5.9 a nm²", "abbreviations": {"PhEt": "ethylbenzene, C8H10", "chd": "1,3-cyclohexadiene, C6H8"}, "face": "Ru(10-15)", "about": "Part of a network of reactions for the thermal atomic layer deposition of Ru on itself. The slab was cut from the crystal at rev-vdW-DF2's lattice (a = 2.711, c = 4.276 Å), and is 7.2 Å thick, with its lowest 50% of atoms held. It has narrow (0001) terraces, between steps of both close-packed sorts. In rev-vdW-DF2's tests of this slab with Cl, CO and an adatom, a finer k-mesh than the energies' moved an energy of adsorption by up to 0.01 eV (0.6%), a wider cell (where the site was the same) by 0.01 eV (0.6%), and more held layers by 0.13 eV (7.0%), where the percentages are of those energies' mean size.", "method": "Plane-wave PAW DFT in our DFT code. rev-vdW-DF2 made the structures and vibrations, from starts that learned potentials proposed, and r²SCAN+rVV10, optB88-vdW and RPBE are single points on those structures. optB88-vdW is close kin to rev-vdW-DF2, so their agreement shows little. RPBE has no dispersion, so it binds large fragments too weakly, to the slab and to each other. A star marks what is adsorbed. Energies are electronic, with no zero-point energy unless they say so. PET-MAD ran with D3 dispersion. The slab is Ru100, with its lowest 50 atoms held, in a cell of 1.69 nm² by 25 Å, with a dipole correction. Its k-mesh is 2×2 shifted for structures and 2×2 shifted for energies, which are extrapolated from a Gaussian smearing of 0.2 eV. Each energy had a search for lower electronic states. rev-vdW-DF2's also tested for a magnet, and the other methods have spin only where it found one. In a bond or a structure the slab's atoms are marked (s) and the layer's (l), and z is from the slab's highest atom under the layer alone. Atoms count as bonded within 1.22 times the sum of their covalent radii plus 0.1 Å, and hollows of different stacking aren't told apart. Wavenumbers are with the slab held still, so by the reduced mass the stretch of a bond to one of its atoms is too low, by up to about half where that atom is much the lighter. The layer is held still too, so the stretch of a heavy atom's bond to one of its light atoms can be several times too low. The layer's copies are spectators, and whatever the equation names is added to them. Every structure has that same count, which stay whole on the slab but are arranged anew, and its energy is taken against the layer alone, as its own search arranged it, which needn't be the lowest way. What is added can squeeze the spectators into the rest of a small cell, which can cost more than on a wide face at this coverage. Only a metal atom that is added, bare or in a complex, may bond to spectators, and not if one of its ligands is their like. Any other bond to one counts as another species, and so as another step. Whether such a layer would form, or last at a process's temperature, isn't tested here. Each reactant and product is at its lowest found, in a cell of its own with the whole layer. But Ru(PhEt)(chd)* was sought by landing the free molecule, so a lower form may lie behind a barrier. A path may pass through such a form, and the values still count from the given one.", "the_layer_alone_in_rev-vdW-DF2": {"copies_by_their_bonds": {"N to 3 Ru": 8, "N to 4 Ru": 2}}, "search": "The learned potential PET-MAD began 18 scans and 40 guesses with the bonds half made, tried tops in 64 further arrangements of the spectators, and refined the lowest. A further search put DFT's top on the clean face among the spectators. Another search began from a low pose of Ru(PhEt)(chd)* that DFT had relaxed, and DFT also tried pulling that apart. DFT tried only the lowest few paths, and a lower one may exist. Moves between sites, of the spectators too, are taken to be faster than the step.", "known_errors": ["Against 15 barriers of small molecules on Ru, Rh, Ir and NiAl, derived from measurements (three are those of functionals that match molecular beams, one of them RPBE), the mean absolute error was 0.41 eV (46% of the mean size) in rev-vdW-DF2, 0.50 (55%) in r²SCAN+rVV10, 0.35 (39%) in optB88-vdW and 0.16 (18%) in RPBE. On average rev-vdW-DF2 put the 7 from the gas 0.56 eV (77%) too low, the 5 splittings on the surface 0.29 eV (31%) too low and the 3 recombinations 0.28 eV (22%) too high. In rev-vdW-DF2, 29 differences between them of over 0.2 eV (0.87 on average) were 58% off, and 86% had the right sign. So rev-vdW-DF2 missed our pass mark (0.2 eV and 25%, with differences under 50% off and 85% right in sign). RPBE met it. Trends between faces are barely tested. No measured case had a halogen, a precursor or a large ligand, or was on Mo or a silicide.", "In all 26 whole reactions that were checked against tabulated enthalpies (of metal halides, carbonyls and RuO₄), all four methods put the way from the gaseous precursor to the film too far uphill, by a mean 1.6 to 1.9 eV a molecule (47% to 57% of the mean size). Their spread doesn't show this error, and how it's shared among the steps is unknown.", "That check is of clean faces. Among spectators only two values were checked, water's binding among O on Ru and CO's barrier to burning among O on Rh (with 0.44 of a layer, against the measured 0.5), and the mean absolute error was 0.18 eV (20% of the mean size) in rev-vdW-DF2, 0.33 (37%) in r²SCAN+rVV10, 0.18 (21%) in optB88-vdW and 0.27 (30%) in RPBE. These are too few for a pass.", "A lower arrangement may exist. A fragment that is no step's reactant has seldom had such a start.", "Of 161 random states and tops on covered faces, a search twice as long from another seed found one lower by over 0.1 eV for 29 (18%), by 1.12 eV at most, and only a higher one for 25. It found one for 1 of the 2 that had none.", "In 14 random cases with no spin in the narrower cells, VASP's r²SCAN+rVV10 gave the saddles' heights over their two ends within 0.008 eV of this program's on average (1.0% of their mean size), and 0.04 eV at worst."], "outcome": "The top is a saddle that was converged on DFT's forces, with a negative curvature along its mode. DFT relaxations from its two sides gave the structures before and after it. Those could stop at 0.05 eV/Å, so either may be a shelf and no true minimum.", "top_above_the_reactants_eV": {"covered": {"rev-vdW-DF2": 0.64, "r²SCAN+rVV10": 0.61, "optB88-vdW": 0.75, "RPBE": 0.83, "range": "0.22 eV, 31% of their mean size (0.14 eV without RPBE)"}}, "top_above_the_free_molecule_eV": {"covered": {"rev-vdW-DF2": -2.28, "r²SCAN+rVV10": -2.8, "optB88-vdW": -2.12, "RPBE": 1.5, "range": "4.30 eV, 198% of their mean size (0.68 eV without RPBE)", "signs": "differ, but only by RPBE's"}, "clean": {"rev-vdW-DF2": -5.25, "r²SCAN+rVV10": -5.9, "optB88-vdW": -5.06, "RPBE": -1.99}}, "entrance": "PET-MAD pressed the molecule through the layer onto the slab and lifted it off in several ways, and DFT relaxed only the highest point of the lowest one or two, with the height of its centre held and springs that keep its bonds from stretching far, which can raise it. A point whose layer then moved by over 0.8 Å is passed over, so the easiest way in may be lower. It lay 3.4 Å from the slab, and at -0.31 eV against the free molecule in rev-vdW-DF2. So no clear barrier over the gas was seen, but the potential may hide one further in.", "rates": {"about": "By transition-state theory, at kT/h over the highest in free energy of the top and the two sides, with no tunnelling, diffusion or count of equivalent paths. Where two fragments meet, a constant is per site, and is to be multiplied by both coverages. The adsorbate's atoms vibrate harmonically on a rigid slab, with imaginary modes and those under 50 cm⁻¹ raised to that, which understates the entropy of what is loosely bound. They leave out the layer's own vibrations and the entropy of its arrangements. The products apart have no energy here, so no rise to them is counted.", "°C": [200, 300, 400], "forward": {"rev-vdW-DF2_zero_point_change_to_the_top_eV": -0.09, "rev-vdW-DF2_prefactor_over_the_top_at_300_°C_per_s": "4.5e+12", "log10_rate_constant_per_s": {"rev-vdW-DF2": [6.8, 7.8, 8.6], "r²SCAN+rVV10": [7.0, 8.1, 8.8], "optB88-vdW": [5.6, 6.8, 7.7], "RPBE": [4.8, 6.2, 7.2], "range": [2.2, 1.9, 1.6], "range_without_RPBE": [1.4, 1.3, 1.1]}}, "from_the_gas": {"about": "Of an ideal gas that is trapped at every collision, and then either leaves or takes this step, on 15 sites a nm². It assumes a free way to where the path begins, which may be a ready hole in the layer, so the real chance may be orders of magnitude lower.", "collisions_per_site_and_s_at_10_Pa": [4800.0, 4300.0, 4000.0], "log10_chance_per_collision_if_the_way_in_is_free": {"rev-vdW-DF2": [0.0, 0.0, 0.0], "r²SCAN+rVV10": [0.0, 0.0, 0.0], "optB88-vdW": [0.0, 0.0, 0.0], "RPBE": [-21.6, -19.0, -17.1], "range": [21.6, 19.0, 17.1], "range_without_RPBE": [0.0, 0.0, 0.0]}}}, "in_rev-vdW-DF2": {"apart": {"Ru(PhEt)(chd)*": "Ru to 5 Ru; C to 1 Ru (×8); C to 2 Ru"}, "along_the_path": {"before": {"eV_against_the_top_on_the_structures_mesh": -0.09, "parting_C26–H28_Å": 1.21, "bonded": "Ru to 5 Ru; C to 1 Ru (×7)"}, "top": {"eV_against_the_top_on_the_structures_mesh": 0.0, "parting_C26–H28_Å": 1.52, "bonded": "Ru to 5 Ru; C to 1 Ru (×7)"}, "after": {"eV_against_the_top_on_the_structures_mesh": -0.48, "parting_C26–H28_Å": 2.64, "bonded": "Ru to 5 Ru; C to 1 Ru (×7); H to 1 Ru"}}, "at_the_top": {"bonds_to_the_slab_Å": {"Ru1–Ru(s)": [2.56, 2.59, 2.62, 2.77, 2.85], "C9–Ru(s)": [2.15], "C10–Ru(s)": [2.29], "C12–Ru(s)": [2.22], "C14–Ru(s)": [2.2], "C18–Ru(s)": [2.26], "C22–Ru(s)": [2.21], "C32–Ru(s)": [2.16]}, "own_bonds_Å": {"C2–C6": 1.53, "C6–C9": 1.51, "C9–C10": 1.43, "C10–C12": 1.45, "C12–C14": 1.43, "Ru1–C16": 2.15, "C14–C16": 1.48, "C9–C18": 1.45, "C16–C18": 1.5, "C20–C22": 1.43, "Ru1–C24": 2.21, "C22–C24": 1.46, "Ru1–C26": 2.27, "C24–C26": 1.45, "Ru1–H28": 1.65, "C26–C29": 1.52, "C20–C32": 1.45, "C29–C32": 1.52}, "bader_charge_e": -0.74, "bader_charges_e": {"Ru1": 0.28, "C2": 0.02, "C6": 0.07, "C9": -0.08, "C10": -0.12, "C12": -0.11, "C14": -0.1, "C16": -0.1, "C18": -0.12, "C20": -0.11, "C22": -0.12, "C24": -0.1, "C26": -0.06, "C29": 0.06, "C32": -0.13}, "work_function_eV": {"the_layer_alone": 3.76, "with_it": 3.39}, "wavenumbers_cm-1": "724i 64 66 85 107 114 145 151 166 173 190 213 226 268 273 277 283 305 333 366 396 401 457 488 493 527 537 539 583 586 620 653 708 730 751 768 788 812 833 844 850 862 886 901 902 921 941 946 967 972 987 1027 1044 1051 1056 1068 1087 1101 1121 1134 1154 1164 1242 1245 1251 1264 1290 1293 1339 1341 1347 1351 1354 1380 1395 1401 1402 1425 1440 1443 1451 1929 2831 2835 2873 2924 2945 2959 2965 2970 2991 2994 2996 3003 3014 3046 3046 3055 3065", "to_the_nearest_spectators_Å": ["H5–H(l) 2.12", "H8–H(l) 2.13", "C10–H(l) 2.25"], "structure_Å": "Ru1 0.00 0.00 0.77; C2 -1.83 -6.27 3.25; H3 -1.36 -6.90 4.02; H4 -2.85 -6.04 3.58; H5 -1.87 -6.86 2.32; C6 -1.00 -5.00 3.03; H7 -0.84 -4.51 4.01; H8 0.00 -5.26 2.66; C9 -1.57 -3.92 2.14; C10 -2.96 -3.60 2.04; H11 -3.67 -4.38 2.34; C12 -3.44 -2.24 1.94; H13 -4.47 -2.05 2.27; C14 -2.51 -1.16 1.89; H15 -2.83 -0.20 2.29; C16 -1.06 -1.46 1.95; H17 -0.69 -1.27 2.99; C18 -0.71 -2.87 1.62; H19 0.37 -3.09 1.67; C20 2.85 1.82 1.83; H21 3.88 2.17 1.77; C22 2.65 0.44 2.15; H23 3.51 -0.16 2.46; C24 1.31 0.01 2.55; H25 1.25 -0.98 3.01; C26 0.26 0.97 2.81; H27 -0.49 0.65 3.54; H28 -0.72 1.18 1.67; C29 0.68 2.42 2.95; H30 -0.19 3.10 2.82; H31 1.05 2.56 3.98; C32 1.77 2.79 1.96; H33 2.13 3.82 2.06; Ru(s) 0.52 0.56 -1.74; Ru(s) -2.04 0.70 -0.98; Ru(s) -0.76 -1.69 -1.00; Ru(s) 1.12 2.47 -0.08; Ru(s) 2.47 0.10 -0.02; Ru(s) -1.92 -3.90 0.01; Ru(s) -3.29 -1.49 -0.14; H(l) -3.23 -6.17 0.85; H(l) 1.33 -6.63 1.72; H(l) -4.80 -3.85 0.78"}}, "notes": ["In RPBE the reactant lies above the free molecule at this structure, so barriers and rates from that state mean little there."], "doubts": ["Some of these results are doubtful; see the notes after them."], "notes_on_the_results": {"doubts": ["Ru(PhEt)(chd)* is 0.29 eV higher in rev-vdW-DF2 in the lowest pose found with no bond past the usual limit.", "Ru(PhEt)(chd)* has a ring that lies on the surface, and holds its Ru by only one carbon, so it's well on the way to splitting.", "On PET-MAD 9 of 56 starts of Ru(PhEt)(chd)* broke up, so it may split where it reaches the slab, as most of those starts put it in a ready hole in the layer. Its state is only the lowest that stayed whole.", "Ru(PhEt)(chd)* on the clean face is 0.23 eV higher in rev-vdW-DF2 in the lowest pose found with no bond past the usual limit.", "Ru(PhEt)(chd)* on the clean face has a ring that lies on the slab, and holds its Ru by only one carbon, so it's well on the way to splitting.", "In rev-vdW-DF2 1 of 3 starts of Ru(PhEt)(chd)* on the clean face didn't stay as they were. The lowest of those became Ru(PhEt)* + chd*, 0.43 eV above the given state, which may be short-lived."]}, "run_times": ["a search for a fragment's layers with the learned potential PET-MAD (170 atoms): 4,888 s on 16 vCPUs (AMD EPYC).", "anneals by molecular dynamics, and relaxations with a learned potential, and not DFT (120 atoms): 128 s on one shared H100.", "relaxations with a learned potential, and not DFT (120 atoms): 1 s on one shared H100.", "rev-vdW-DF2 relaxation of a slab in our DFT code, 5 runs (120 atoms): 138 to 548 s each on 16 vCPUs (AMD EPYC, Intel Xeon).", "rev-vdW-DF2 single point on a slab in our DFT code, with a search for lower electronic states, 4 runs (120 to 153 atoms): 63 to 800 s each on 16 vCPUs (AMD EPYC, Intel Xeon).", "a search for a fragment's poses with the learned potential PET-MAD (133 atoms): 1,886 s on 16 vCPUs (AMD EPYC).", "a search for a step's saddles with the learned potential PET-MAD, 4 runs (133 to 153 atoms): 1,261 to 3,404 s each on 16 vCPUs (AMD EPYC, Intel Xeon).", "a search for a fragment's poses among spectators with the learned potential PET-MAD (153 atoms): 3,061 s on 16 vCPUs (Intel Xeon).", "rev-vdW-DF2 search for a saddle and its ends in our DFT code, with the learned potential PET-MAD choosing the steps, 4 runs (153 atoms): 1,309 to 3,852 s each on 16 vCPUs (AMD EPYC, Intel Xeon).", "r²SCAN+rVV10 single point on a slab in our DFT code, with a search for lower electronic states, 2 runs (120 to 153 atoms): 257 to 321 s each on 16 vCPUs (AMD EPYC).", "optB88-vdW single point on a slab in our DFT code, with a search for lower electronic states, 2 runs (120 to 153 atoms): 94 to 134 s each on 16 vCPUs (AMD EPYC).", "RPBE single point on a slab in our DFT code, with a search for lower electronic states, 2 runs (120 to 153 atoms): 59 to 140 s each on 16 vCPUs (AMD EPYC, Intel Xeon).", "rev-vdW-DF2 force constants of an adsorbate by finite differences in our DFT code, 6 runs (153 atoms): 1,199 to 2,686 s each on 16 vCPUs (AMD EPYC, Intel Xeon)."]}